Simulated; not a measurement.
{"formula": "Ag2TiO3", "space_group": "C2/c", "property": "Bader charges", "method": {"name": "r²SCAN, with Bader's analysis of the density", "program": "our DFT code", "known_error": "In our tests on over 100 crystals, our DFT code's and VASP's mean charges of an element differed by 0.01 e in the median, and by about 0.3 e at most, in perchlorates, where our DFT code's match a calculation with all the electrons."}, "notes": ["Sites are numbered by element in the order of the structure's list, and are given only where an element's atoms differ by 0.05 e or more.", "A Bader charge is not an oxidation state: in a salt it's usually smaller, and in an alloy it also counts how the atoms share the space.", "Our own script averages the atoms' charges, and gives any maximum of the density on a bond between two like atoms of a non-metal or metalloid to those atoms.", "The remaining notes are on the crystal's structure and ground state.", "r²SCAN puts Cu's and Ag's filled d levels too high, so such a compound's gap is typically 0.8 to 1.5 eV too narrow, and can close."], "values": {"mean_charges_e": {"Ag": 0.6, "Ti": 2.32, "O": -1.17}, "charges_of_unlike_sites_e": {"Ag1": 0.62, "Ag2": 0.57, "O1": -1.29, "O2": -1.19, "O3": -1.11, "O4": -1.17}, "mean_basin_volumes_Å3": {"Ag": 18.7, "Ti": 7.0, "O": 11.9}}, "structure": {"cell": {"a": 17.148, "b": 7.708, "c": 5.001, "beta": 104.95}, "sites": [["Ag", "8f", 0.0945, 0.0939, 0.0846], ["Ag", "8f", 0.2498, 0.3721, 0.2346], ["Ti", "8f", 0.0767, 0.3785, 0.6191], ["O", "4e", 0, 0.4265, 0.25], ["O", "4e", 0, 0.7653, 0.25], ["O", "8f", 0.134, 0.1945, 0.5372], ["O", "8f", 0.1352, 0.4314, 0.9892]], "relaxed_in": "r²SCAN", "starting_structure": "a measured one from the Crystallography Open Database"}, "ground_state": {"method": "r²SCAN", "program": "our DFT code", "energy_above_hull_meV_per_atom": 9, "magnetic_order": "none"}, "run_times": {"this_property": ["Our DFT code, r²SCAN single point with Bader charges (24 atoms, 135 k-points): 15 s on 16 vCPUs (AMD EPYC)."]}}